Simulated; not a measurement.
{"formula": "Ba2NiTe3O12", "space_group": "R-3m", "property": "magnetic ordering temperature, exchange couplings and magnons", "method": {"name": "r²SCAN+U (U = 2.4 eV on Ni) fit to collinear orders' energies, with a classical Monte Carlo", "program": "The DFT code and UppASD 6.0.2", "known_error": "On oxides and fluorides with a U it was mostly too low, and came within a quarter of the measured ordering temperature for 7 of 9 in our first test but only 1 of 11 in a second, where it gave 0.1 to 2 times the measured one, and it was far too high for a ferromagnetic iodide."}, "notes": ["These values belong to the calculated collinear order, which may well not be the real one, and another order would have others.", "The couplings are from the energies of collinear orders, with the relaxed crystal held. 6 runs were made, in cells of up to 36 atoms. The k-meshes have 24 to 25 points.", "The Curie–Weiss temperature is much rougher than an ordering temperature, and can have the wrong sign where couplings compete.", "With the same couplings, quantum spins S would have mean-field and Curie–Weiss temperatures (S + 1)/S times as large as these classical ones.", "With a U the couplings and magnons may still be too strong. Classical spins order too low, which can hide that in the temperature.", "The values leave out spin–orbit coupling.", "The remaining notes are on the crystal's structure and ground state.", "In our tests on oxides of divalent Mn or Ni, the gap in r²SCAN with a U was mostly too narrow, by up to 1.8 eV.", "r²SCAN+U can choose the wrong magnetic order, or give one to a crystal that really has none."], "caution": "Some of these results are doubtful; see the notes after them.", "values": {"neel_temperature_K": null}, "structure": {"cell": {"a": 7.278, "c": 16.966}, "sites": [["Ba", "6c", 0, 0, 0.356], ["Ni", "3a", 0, 0, 0], ["Te", "9d", 0.5, 0, 0.5], ["O", "18h", 0.1315, 0.8685, 0.1904], ["O", "18h", 0.1406, 0.8594, 0.9409]], "relaxed_in": "r²SCAN+U (U = 2.4 eV on Ni)", "starting_structure": "a calculated one from the Alexandria database"}, "ground_state": {"method": "r²SCAN+U", "program": "dft", "energy_above_hull_meV_per_atom": 52, "magnetic_order": "antiferromagnetic", "kind_of_order_is_decided_in_this_method": false}, "notes_on_the_results": {"notes": ["The fit is too poor for any of the figures below to be given as a value. Such a misfit comes from couplings of more than two spins, from orbitals that are filled differently in different orders, or from longer couplings than could be fitted.", "They are fitted to E = −Σ J e·e over pairs of unit vectors, so a positive J favours parallel spins. There are 2 couplings, out to 7.3 Å, which take in those of longer bonds. Of the couplings, 1 is too small to tell from none, and taken as none. The fit misses the energies by 0.24 meV per spin, where those energies span 0.48 meV per spin. The spins are Ni 2.0 μB, by the orders' net moments.", "The chief couplings in meV, each with the first atom's number of such neighbours and how their spins lie: Ni–Ni +0.04 (6 at 7.05 Å, 33% opposed).", "All of one atom's couplings add up to: Ni +0.08 meV. In such a sum each counts as positive where it favours this order. In the model, parallel spins lie 0.08 meV per spin below this order, with the structure held.", "Cooled in UppASD, the model ends in another collinear order, 0.08 meV per spin below this order. That gain is 66.7% of the cooled state's energy. In that state the Ni–Ni pairs at 7.05 Å that are opposed in this order have a mean cosine of +1.00. The gain is under twice what the fit misses its own energies by, so it doesn't show which state is really lower.", "In a classical Monte Carlo (UppASD) the cooled state orders at 0.69 K, against 0.96 K in mean field. That state isn't the collinear order that was calculated. The Curie–Weiss temperature is +0.96 K.", "The remaining notes are on the crystal's structure and ground state.", "The magnetic order is undecided, since the lowest states are too close to rank with confidence. The spins lie 7.0 Å or more apart and hardly couple, so they would be paramagnetic at all but the lowest temperatures.", "The gap depends on the order: in r²SCAN+U and on the same k-points, another state, with a net moment of 2.0 μB per formula unit, has a gap that is 0.10 eV narrower."]}, "run_times": {"this_property": ["r²SCAN+U single point, 4 runs (36 atoms, 24 k-points, spin-polarised): 15 to 16 s each on 16 vCPUs (AMD EPYC), summing to 62 s.", "r²SCAN+U single point, 2 runs (36 atoms, 25 k-points, spin-polarised): 22 to 23 s each on 4 vCPUs (AMD EPYC).", "UppASD, classical Heisenberg Monte Carlo temperature scan with the model's ground state (2 spins and 6 couplings per cell, supercells of some thousands of spins): 29 s on 16 vCPUs (AMD EPYC).", "Together these used 27 vCPU-minutes."]}}